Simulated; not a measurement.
{"film": "amorphous In₂O₃", "defect": "one added Cl", "series": "Added Cl atoms in amorphous In₂O₃, from site to site", "method": "Plane-wave PAW DFT in our DFT code, at the one k-point (¼, ¼, ¼) and at the film's own fixed lattice. r²SCAN found the structures, with the middle of a smooth cutoff at 330 eV in the searches and then at 540 eV. HSE06, DD-PBE0 and HISS are single points at those structures, at 510 eV. DD-PBE0 has 1/ε∞ = 0.243 of exact exchange, by the film's calculated ε∞, and HISS is a double range-separated hybrid. An even number of electrons was relaxed without spin, and then tested for a lower magnetic state in r²SCAN, but not in the hybrids. \"HSE06, relaxed\" is no single point, but has each structure converged again in HSE06. At each charge DFT relaxed starting structures about the site. Where a first round of those gave a form of the wanted sort, with an even number of electrons, a learned potential proposed more. The lowest form of that sort was taken, which needn't be the lowest in the cell. Where hops were searched, it then settled, step by step, into any lower minimum that it reaches with its charge kept, either over less than 0.2 eV or, if that minimum is no hop away, by a way no higher than its lowest hop. The film wasn't annealed about it. Only the ion Cl⁻ was searched, between the film's atoms or in the place of an O that it pushes out. The first starts lay within about 3.5 Å of the chosen O, and were followed wherever they relaxed to. A formation energy has the Fermi level at the same method's conduction edge, counts Cl from ½Cl₂ at rest, and has Kumagai and Oba's correction for a charge's images. The edges are from a 2×2×2 mesh through Γ. Electrons that spread over more than a quarter of the atoms are the band's, and give no value. Atoms' charges and spins, lengths and harmonic wavenumbers are r²SCAN's, the last with all but the defect's own atoms held. A free energy adds the ideal gases, those atoms' modes and an O₂'s spin states, less the chosen O's three modes for each O of the film that those atoms include or replace, and no other change in the film's vibrations or edges. To see whether the glass itself had relaxed, each of r²SCAN's forms was undone and relaxed, which can miss a gain. A form one hop away wasn't, and may include one. It's the end of a hop that was recorded, and others may end lower. In, Ga and Zn count as bonded to O, F or N within 2.65, 2.35 and 2.5 Å, and to Cl within 0.35 more. Two anions are bonded within 2.1 Å, or 2.3 with Cl. A metal's count of O leaves out an added O₂. Its bond to O is broken or made if it passes that length by 0.15 Å on both sides. Coordinates are in Å from the middle of the defect's anions, or from the O that has most of a lone hole, as are a form's distances to the chosen site and to other forms. The film's change leaves out any atom that is added or taken out, with its bonds.", "film's_making": "The film is modelled by 7 cubic, periodic and stoichiometric cells of 180 atoms, with no surface and no hydrogen of their own. A learned potential cooled each from a melt, at 30 K/ps from 1,900 to 700 K, at no pressure. Most compositions were cooled more slowly, but those like this one then tend to crystallise. 5 more of this film's cells were dropped for beginning to crystallise. r²SCAN relaxed the cells to zero pressure, though a cube keeps a shear stress of about 1 GPa, and aged them: it put a vacancy (neutral, and +2) or a proton at each O, or a hydride beside each metal atom, relaxed, undid that and relaxed again, and kept any form that was over 0.04 eV lower with no O–O or metal–metal bond. A wider search can still find lower ones. A sputtered or ALD film isn't made so, and its structure may differ.", "known_errors": "At 30 sites of ten such defects in three compositions, r²SCAN's search was repeated with up to twice the starts and other random shakes. Of their 55 forms, 51 kept their energy within 0.05 eV. The other four differed by 0.3 to 0.5 eV (20 to 35% of r²SCAN's mean gap), two each way, so a search can miss a lower form. In cells four times as large, relaxed again in r²SCAN at the lower cutoff and with no new search, 55 formation energies moved by 0.13 eV, and 39 levels by 0.12 (root mean squares; both about 9% of that gap). Those of charged added O, of two holes and of two trapped electrons moved by up to 0.5. At the same structures, 16 r²SCAN levels differed in VASP by 0.04 eV, and 47 formation energies by 0.08 (root mean squares; 3 and 6% of that gap).", "lab_check": "No energy or level of this defect in an amorphous film was compared with a measurement, so those and their trends with composition are unchecked. In crystals, the enthalpies of making ZnCl₂, GaCl₃ and InCl₃ from their metals' oxides and Cl₂, with O₂ given off, were compared with measured ones, at 298 K and with r²SCAN's harmonic modes. HSE06's were 0.06 eV off for each Cl (a root mean square; 25% of these small enthalpies), within our bar of 0.2 eV, r²SCAN's 28%, DD-PBE0's 24% and HISS's 9%. HSE06's changes between metals were off by 12% of the measured changes, within our bar of 50%. None has dispersion, which would lower these open crystals, so errors may cancel there. HSE06's gap of amorphous InGaZnO₄ is 21% under measured ones, and DD-PBE0's and HISS's are 8 to 9% over.", "cell": {"atoms": "In72 O108", "side_Å": 13.55, "film's_density_g/cm³": 6.77}, "site": "cell 2, site 152, an O that was chosen at random, apart from its cell's others", "cell's_gap_eV": {"r²SCAN": 1.09, "HSE06": 2.04, "DD-PBE0": 2.66, "HISS": 2.96, "HSE06, relaxed": 2.1}, "calculated_static_permittivity_in_the_correction": 15.9, "charges": [{"charge": "−1", "starting_structures": "54", "it_is": "a chloride ion", "its_anions": [{"atom": "Cl", "its_metals_(and_how_many_O_each_has)": "In at 2.48 Å (4 O), In at 2.82 Å (5 O)", "Bader_charge_e": -0.67}], "from_the_chosen_site_Å": 4.89, "film's_change": {"furthest_move": "O by 2.96 Å", "move_over_0.5_Å": "18 O and 8 In", "bonds_broken": "17 In–O", "bonds_made": "17 In–O"}, "atoms_within_3.5_Å_xyz": "Cl 0.00 0.00 0.00; In 2.21 0.17 -1.12; In -0.92 -1.88 1.89; O -2.12 -0.07 2.08; In -0.80 -2.59 -1.47; In -2.49 1.60 0.96; O -1.98 -2.44 0.19; O 1.21 -2.78 -1.14; O 0.55 1.82 2.63; O 1.48 -0.67 -2.91; O -1.58 -1.23 -2.76; O -3.14 0.96 -0.99; O 2.13 -1.97 1.85; O -1.26 3.22 0.28; O 3.24 0.83 0.97; O 2.32 2.29 -1.26", "its_own_atoms'_wavenumbers_cm⁻¹": [263, 142, 118], "formation_energy_eV": {"r²SCAN": -1.32, "HSE06": -1.06, "DD-PBE0": -1.34, "HISS": -1.63, "HSE06, relaxed": -1.15}, "of_which_the_images'_correction_in_r²SCAN_eV": 0.12, "to_add_for_a_free_energy_eV": {"against": "1 bar of Cl₂"}}], "notes": ["At charge −1, this is the form into which it settled while its hops were searched, 0.04 eV under the first search's lowest in r²SCAN."], "note_on_the_runs": "A run of rough relaxations has up to four, with the time of all and the steps of the longest.", "run_times": ["rough r²SCAN relaxations of a search, in our DFT code, 19 runs (180 to 181 atoms): 109 to 2,030 s each on 4 vCPUs (AMD EPYC, AMD EPYC 9755, Intel Xeon).", "relaxations with a learned potential, and not DFT (181 atoms): 10 s on one shared H100.", "r²SCAN relaxation and single point, in our DFT code, 5 runs (180 to 181 atoms): 180 to 791 s each on 8 vCPUs (AMD EPYC, Intel Xeon).", "single points in HSE06, DD-PBE0, HISS, with the search for lower states, in our DFT code, 2 runs (181 atoms): 41 to 43 s each on one H100.", "HSE06 relaxation and single point, in our DFT code, 2 runs (181 atoms): 22 to 25 s each on one H100.", "r²SCAN force constants by finite differences, in our DFT code, 3 runs (180 to 181 atoms): 245 to 327 s each on 8 vCPUs (AMD EPYC, AMD EPYC 9755).", "the molecule Cl₂ in each method, with its modes, in our DFT code (2 atoms): 307 s on 8 vCPUs (Intel Xeon).", "rough r²SCAN relaxations of a search, in our DFT code (180 atoms): 54 s on 8 vCPUs (AMD EPYC).", "single points in HSE06, DD-PBE0, HISS, with the search for lower states, in our DFT code (180 atoms): 42 s on one H200.", "HSE06 relaxation and single point, in our DFT code (180 atoms): 24 s on one H200.", "single points in r²SCAN, HSE06, DD-PBE0, HISS, with the search for lower states, in our DFT code (180 atoms): 145 s on one H200.", "single points in HSE06, with the search for lower states, in our DFT code (180 atoms): 43 s on one H200."]}